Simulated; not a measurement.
{"formula": "Ag2PtF8", "space_group": "C2/m", "property": "a calculation that gave no result", "of": {"calculation": "magnetocrystalline anisotropy", "settings": {"functional": "r2SCAN", "self-consistent": false}}, "method": {"name": "magnetocrystalline anisotropy, for the crystal as relaxed in r²SCAN", "program": "dft"}, "notes": ["The remaining notes are on the crystal's structure and ground state.", "r²SCAN can choose the wrong magnetic order, or give one to a crystal that really has none."], "caution": "The crystal's structure or ground state is in some doubt; see the notes after the results.", "structure": {"cell": {"a": 9.075, "b": 7.23, "c": 4.634, "beta": 83.16}, "sites": [["Ag", "4i", 0.3592, 0, 0.2701], ["Pt", "2a", 0, 0, 0], ["F", "4i", 0.126, 0, 0.3096], ["F", "4i", 0.415, 0, 0.754], ["F", "8j", 0.132, 0.1856, 0.809]], "relaxed_in": "r²SCAN", "starting_structure": "a calculated one from the Alexandria database"}, "ground_state": {"method": "r²SCAN", "program": "dft", "energy_above_hull_meV_per_atom": 42, "magnetic_order": "antiferromagnetic"}, "notes_on_the_results": {"notes": ["The anisotropy is not settled, since second variation couldn't be solved, and self-consistent runs alone aren't made for an order of so low a symmetry. The finest k-mesh has 60 points, with a smearing of 0.05 eV.", "The remaining notes are on the crystal's structure and ground state.", "Without a U, the gap in r²SCAN of a compound with moments on an open d shell can be several times too narrow."]}, "run_times": {"this_calculation": ["r²SCAN single point with force-theorem magnetic anisotropy, stopped by an error (22 atoms, 60 k-points, spin-polarised): 87 s on 16 vCPUs (AMD EPYC).", "r²SCAN single point (22 atoms, 60 k-points, spin-polarised): 29 s on 16 vCPUs (AMD EPYC).", "pymatgen, Ewald sums of magnetic dipoles: 1 s on 4 vCPUs (Intel Xeon).", "Together these used 31 vCPU-minutes."]}}